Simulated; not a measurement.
{"formula": "KCuF4", "space_group": "P2_1/c", "property": "relaxed structure and formation energy", "method": {"name": "r²SCAN", "program": "dft", "known_error": "On oxides and halides in our tests, it missed measured formation enthalpies by 0.07 eV per atom and volumes by 1% on average. Its competing phases and elements may have used any of our builds. Put on one zero, their energies agreed within 0.13 meV per atom in nine of ten, but about one magnetic run in fifty ended in another state."}, "notes": ["A learned potential took the relaxation's first steps, and DFT finished it. No distortion of lower symmetry was looked for, except any that an order of spins or orbitals brings, so the crystal may be unstable against one.", "The hull is built from a list of measured and predicted phases of these elements, in the same method. Most of those were relaxed by a learned potential and then loosely by DFT, which in a few left the potential's cell as it was.", "In our tests the cohesive energies of 22 transition metals missed by 0.4 eV per atom on average, and a compound carries its elements' errors in proportion.", "A label such as Cu1 counts that element's sites, in the structure's order.", "The formation energy is relative to bcc K, fcc Cu and F₂ molecules.", "In our tests on oxides and fluorides of Cu or Ag that is beyond divalent, the gap in r²SCAN was typically 45 to 65% narrower than HSE06's, which may itself be too wide."], "structure": {"cell": {"a": 5.826, "b": 7.925, "c": 8.309, "beta": 110.93}, "sites": [["K", "4e", 0.4101, 0.2483, 0.3524], ["Cu", "2a", 0, 0, 0], ["Cu", "2c", 0, 0, 0.5], ["F", "4e", 0.0012, 0, 0.2143], ["F", "4e", 0.0694, 0.7182, 0.0173], ["F", "4e", 0.3166, 0.0468, 0.5795], ["F", "4e", 0.3191, 0.0394, 0.0792]], "relaxed_in": "r²SCAN", "before_relaxation": {"source": "a guess, made by putting other elements into another crystal's structure, and relaxing or resizing it with learned potentials", "space_group": "P-1", "cell": {"a": 5.838, "b": 7.919, "c": 8.324, "alpha": 90.44, "beta": 109.65, "gamma": 90.2}, "sites": [["K", "2i", 0.0476, 0.2491, 0.6483], ["K", "2i", 0.4433, 0.7491, 0.8509], ["Cu", "1a", 0, 0, 0], ["Cu", "1c", 0, 0.5, 0], ["Cu", "1f", 0.5, 0, 0.5], ["Cu", "1h", 0.5, 0.5, 0.5], ["F", "2i", 0.0675, 0.7187, 0.0017], ["F", "2i", 0.2068, 0.015, 0.2129], ["F", "2i", 0.2388, 0.4541, 0.9221], ["F", "2i", 0.2399, 0.0401, 0.9212], ["F", "2i", 0.2611, 0.5363, 0.581], ["F", "2i", 0.2623, 0.9597, 0.5809], ["F", "2i", 0.2849, 0.4854, 0.2898], ["F", "2i", 0.474, 0.2198, 0.5318]]}}, "values": {"formation_energy_eV_per_atom": -2.178, "energy_above_hull_meV_per_atom": 23, "cohesive_energy_eV_per_atom": 3.56, "band_gap_eV": 1.47, "gap_is_direct": false, "least_direct_gap_eV": 1.51, "density_g_per_cm3": 3.31, "volume_Å3_per_atom": 14.93, "magnetic_order": "none", "dimensions_of_bonding": 3, "is_polar": false, "nearest_neighbours_Å": {"Cu–F": 1.76, "K–F": 2.67}, "neighbours": {"K": "9 F at 2.67 to 3.01 Å [2 more F at 3.34 to 3.35 Å]", "Cu1": "6 F (2 at 1.76, 2 at 1.78 and 2 at 2.27 Å) [CuF₆ octahedron, uneven bonds]", "Cu2": "6 F (2 at 1.76, 2 at 1.77 and 2 at 2.38 Å) [CuF₄ square]", "F1": "2 Cu at 1.78 and 2.38 Å (180° apart) and 2 K at 2.99 and 3.01 Å", "F2": "2 Cu at 1.77 and 2.27 Å (158° apart) and 1 K at 2.84 Å", "F3 and F4": "1 Cu at 1.76 Å and 3 K at 2.67 to 2.77 Å"}, "shortest_distances_of_other_pairs_Å": {"K–Cu": 3.63, "Cu–Cu": 3.96}, "lowest_mixture_of_other_formulas": [{"formula": "K2CuF5", "space_group": "Pnma", "share_of_atoms": 0.667, "formation_energy_eV_per_atom": -2.462, "structure_is_from": "our own calculations"}, {"formula": "CuF3", "space_group": "R-3c", "share_of_atoms": 0.333, "formation_energy_eV_per_atom": -1.662, "structure_is_from": "our own calculations"}], "energy_above_that_mixture_meV_per_atom": 17}, "notes_on_the_results": {"notes": ["The crystal's relaxation began in space group P-1 with 24 atoms in the primitive cell, and ended within 0.03 Å of the higher symmetry of space group P2_1/c.", "Through its 6 F, each Cu shares corners with 4 Cu (Cu–F–Cu 158 to 180°). That count leaves out K.", "The crystal lies 23 meV per atom above another structure of this formula, one from our own calculations in space group Cmcm. That structure has a formation energy of −2.201 eV per atom and 14.4 Å³ per atom, and is listed with 12 atoms in its primitive cell. On its own mesh of k-points, that structure's gap is 1.3 eV in r²SCAN (a full calculation may find another magnetic order, and a gap that differs by about 1 eV).", "No moments survive from a start with parallel spins.", "The band gap is indirect, from a point near k = (0.5, 0.41, −0.03) to the zone-boundary point k = (0, 0.5, 0). The least direct gap lies at a point near k = (0, 0.47, 0.04). Here k is in the reciprocal axes of the conventional cell."]}, "run_times": {"relaxation_and_ground_state": ["The learned potential PET-MAD, first guess at the structure, which DFT may not use (24 atoms): 9 s on 4 vCPUs (AMD EPYC).", "r²SCAN single point (24 atoms, 32 k-points, spin-polarised): 18 s on 16 vCPUs (Intel Xeon).", "r²SCAN relaxation, 3 runs (24 atoms): from 14 s (32 k-points, 2 steps) to 24 s (120 k-points, 2 steps) on 16 vCPUs (Intel Xeon), summing to 57 s.", "r²SCAN single point with band energies, 3 runs (24 atoms, 32 k-points): from 15 s (bands at 38 k-points) to 36 s (bands at 132 k-points) on 16 vCPUs (Intel Xeon), summing to 66 s.", "Together these used 38 vCPU-minutes."]}}